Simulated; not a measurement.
{"formula": "Ta6GaSb", "space_group": "Pm-3", "property": "optical response and colour of a metal", "method": {"name": "r²SCAN", "program": "dft", "known_error": "In our tests on 21 metals, its reflectance near 633 nm missed the measured one by 4 percentage points in the median, but by 19 to 28 in copper, TiN and AuAl₂, and in an earlier test by 38 in VN."}, "notes": ["The spectrum is that of independent particles, without local fields or spin–orbit coupling. The free electrons' damping isn't calculated, but taken as 0.1 eV. The transitions between bands are smeared by 0.1 eV, and their lifetimes, which would smooth peaks and dips, are left out.", "A reflectance is a flat surface's at normal incidence, and the colour is that of its mirror reflection in daylight. They and ε are means over polarisations. The film is free-standing and has that mean ε, and the sunlight is AM1.5G. The sphere is far smaller than the wavelength, and a value for a range is a mean over photon energy.", "The lowest plasmon is taken as the first energy at which ε₁ rises through zero with an ε₂ under 2, or under 5 if that zero is sharp. The strongest peak of energy loss can lie far higher. Over 8 eV ε₁ often grazes zero, so the plasmon can be many eV wide, and another zero could have counted. Its energy hasn't been tested against measurement."], "structure": {"cell": {"a": 5.223}, "sites": [["Ta", "6f", 0.2487, 0, 0.5], ["Ga", "1a", 0, 0, 0], ["Sb", "1b", 0.5, 0.5, 0.5]], "relaxed_in": "r²SCAN", "starting_structure": "a calculated one, made by putting other elements into a structure from the Materials Project or the Crystallography Open Database and relaxing it with the learned potential PET-OMat"}, "values": {"unscreened_plasma_energy_of_free_electrons_eV": 3.91, "lowest_plasmon_eV": 20.03, "interband_onset_eV": null, "reflectance_percent": {"450 nm": 52, "550 nm": 55, "633 nm": 57, "650 nm": 57}, "permittivity_at_633_nm": {"ε1": 3.6, "ε2": 28}, "interband_ε2": {"0.5 eV": 64, "0.75 eV": 32, "1 eV": 27, "1.25 eV": 26, "1.5 eV": 29, "2 eV": 27, "3 eV": 18, "5 eV": 13}, "colour_CIELAB": {"L*": 79, "a*": 0, "b*": 3, "C*": 3}, "sunlight_absorbed_by_an_opaque_piece_percent": 43, "daylight_through_a_10_nm_film_percent": 18, "absorption_of_a_small_sphere_in_water_um2_per_um3": {"400 to 700 nm": 11, "700 to 1350 nm": 4.4}, "mean_interband_ε2_from_800_to_2500_nm": 32}, "ground_state": {"method": "r²SCAN", "program": "dft", "energy_above_hull_meV_per_atom": 76, "magnetic_order": "none"}, "notes_on_the_results": {"notes": ["The mean ε₁ first rises through zero at 0.98 eV, but with an ε₂ of 29 that is too damped to count as a plasmon. The lowest zero that is sharp, or has little loss, is the plasmon at 20.03 eV.", "The mean ε₂ of the transitions between bands is already over 1 at 0.3 eV, the lowest energy that is looked at, so no onset is given. A clear window, in which it stays under 1 just above the plasmon, is looked for only where the plasmon lies under 5 eV.", "The absorption of a small sphere of it in water has no strong, clear peak between 0.5 and 5 eV, but rises to 38 μm² per μm³ by 5 eV. The sphere's plasmon needs ε₁ near −3.5 and a small ε₂."]}, "run_times": {"this_property": ["r²SCAN single point with independent-particle optics (8 atoms, 432 k-points, 127 bands, k·p interpolation between the k-points): 71 s on 4 vCPUs (Intel Xeon)."]}}